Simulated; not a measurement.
{"formula": "LiAm3TaO6", "space_group": "R-3c", "property": "refractive index and optical absorption", "method": {"name": "r²SCAN by independent particles, moved to HSE06's gap, without excitons, local fields, phonons or spin–orbit coupling", "program": "dft", "known_error": "In our test on PbTe, whose gap spin–orbit coupling nearly closes, this method falsely made it a solar cell of 28% efficiency."}, "notes": ["Spin–orbit coupling, which is left out, splits a partly filled f shell, and may change the gap and this spectrum markedly.", "The onsets share the error of HSE06's gap. We have no test on such magnets, and in our tests on four magnetic dioxides of actinides HSE06 missed the measured gap by 0.3 eV on average.", "Coordinates of k are in the reciprocal axes of the conventional cell.", "The remaining notes are on the crystal's structure and ground state.", "Nearly all the compounds of Am from which the hull is built are copies of like elements' compounds, so a missing competing phase is likelier than usual.", "A partly filled 5f shell has several states in r²SCAN, and a calculation can end in one that is up to 0.1 eV per atom above the lowest, with another gap and another ranking of the magnetic orders. In our tests against measurement, r²SCAN bound trivalent americium too weakly, by about 0.8 eV for each Am atom, and tetravalent by 0.4. So it can make americium divalent where it really isn't.", "The ground state's moments on americium are the spins alone, without the orbital moments that spin–orbit coupling brings. In trivalent americium, the usual kind, the orbital moment cancels the spin, so americium may really have no moment.", "r²SCAN puts the filled 5f levels of americium too high and the empty ones too low, so the real gap may be much wider than r²SCAN's, as it was by 1.5 to 2 eV in our tests of three dioxides.", "The ground state's two gaps alone don't show whether spin–orbit coupling has inverted the bands.", "With spin–orbit coupling a gap in r²SCAN is usually too narrow, unless the bands are inverted, so it needn't be nearer the real one than the gap without.", "r²SCAN can choose the wrong magnetic order, or give one to a crystal that really has none."], "caution": "Some of these results are doubtful; see the notes after them.", "values": {"refractive_index_at_long_wavelengths": 2.98, "electronic_permittivity": 8.86, "refractive_index_at_589_nm": 3.4, "refractive_index_at_589_nm_by_polarisation": {"across c": 3.42, "along c": 3.34}, "birefringence_at_long_wavelengths": 0.081, "birefringence_at_589_nm": 0.254, "abbe_number": null, "onset_of_direct_absorption_at_1_per_μm_eV": 1.45, "onset_above_band_gap_eV": 0.08, "onset_of_direct_absorption_at_10_per_μm_eV": 1.65, "direct_absorption_at_589_nm_per_μm": 36, "efficiency_of_an_ideal_solar_cell_0.5_μm_thick_by_direct_absorption_percent": 30.1}, "structure": {"cell": {"a": 9.666, "c": 11.196}, "sites": [["Li", "6a", 0, 0, 0.25], ["Am", "18e", 0.3512, 0, 0.25], ["Ta", "6b", 0, 0, 0], ["O", "36f", 0.021, 0.177, 0.3933]], "relaxed_in": "r²SCAN", "starting_structure": "a guess, made by putting other elements into another crystal's structure, with its cell estimated from like compounds, by learned potentials and a fit to DFT's volumes"}, "ground_state": {"method": "r²SCAN", "program": "dft", "energy_above_hull_meV_per_atom": 20, "magnetic_order": "antiferromagnetic"}, "notes_on_the_results": {"notes": ["Spin–orbit coupling takes much of r²SCAN's gap, so this spectrum, which lacks it, may be far from the real one.", "Every transition is moved up by 0.87 eV, which makes the least direct gap 1.45 eV, as in HSE06. The band gap in HSE06 is 1.37 eV, and without phonons nothing is absorbed between the two.", "The transition across r²SCAN's least direct gap, at the zone-boundary point k = (0.5, 0.5, 0), is weak: its Kane energy 2|p|²/m is 0.04 eV, as a mean over polarisations (0.04 across c and 0.03 along c). No transition at that point up to 3.0 eV higher has a mean Kane energy of 1 eV.", "The polarisations' onsets lie close together: their spread, from where one reaches 1 per μm to where all do, is 0.06 eV.", "Up to 8 eV, the mean ε₂, smoothed by 0.1 eV, has peaks of 12 at 2.2 eV and 4.9 at 6.8 eV.", "Light of 589 nm lies above the direct gap, so the index there is the real part of a complex one, which we haven't tested and which can change fast with the wavelength. The mean index doesn't rise from 656 nm to 486, where it is 3.69 and 2.44, so it has no Abbe number.", "Sunlight (AM1.5G) offers 34.1 mA/cm² above the band gap of 1.37 eV, of which a film 500 nm thick on a mirror, with no reflection at its front, absorbs 30.5 by direct transitions. With only the radiative loss of a perfect absorber with that gap, a film's efficiency would be 30.1%. That is as uncertain as the absorption near the edge.", "The shift exceeds the gap that it corrects, so the strength of the absorption near the edge is uncertain. Where that absorption is strong, the index is uncertain too, even at long wavelengths. In a magnet one shift for all transitions is crude, and those within an ion's own shell, which colour many such crystals, are missing. Its magnetic order, with its orbitals, has less symmetry than the given structure, and so adds to any difference between polarisations. Domains, or warmth, would average that part out. With Am, spin–orbit coupling could lower the edge by anything from almost nothing to about 1.2 eV, and no value from this spectrum is corrected for that. If p, d or f levels of Am form a band edge, spin–orbit coupling mixes them, which can brighten a weak or forbidden transition, though not one that parity forbids. r²SCAN misplaces the f levels of Am, so the transitions from or to them are unreliable.", "The order of its spins splits polarisations that the given structure makes alike, so the spread of the onsets is unsure, and the birefringence may owe something to that order.", "The remaining notes are on the crystal's structure and ground state.", "In its magnetic order, a distortion strains the crystal by up to 0.4% and shifts atoms by up to 0.03 Å, which is averaged out in the structure that is given."]}, "run_times": {"this_property": ["HSE06 single point with band energies (22 atoms, 3×3×3 k-mesh, bands at 5 k-points, spin-polarised): 7.5 min on 16 vCPUs (Intel Xeon).", "PBEsol+U single point (22 atoms, 12 k-points, spin-polarised): 62 s on 4 vCPUs (Intel Xeon).", "HSE06 single point (22 atoms, 3×3×3 k-mesh, spin-polarised): 6.3 min on 16 vCPUs (Intel Xeon).", "r²SCAN single point with independent-particle optics, 2 runs (22 atoms, 128 k-points, spin-polarised): 76 s (1 k-point for the optics, 111 empty bands) and 57 min (148 empty bands, k·p interpolation between the k-points) on 16 vCPUs.", "Together these used 19 vCPU-hours."]}}